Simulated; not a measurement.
{"step": "CHCHCHC* → CCHCHC* + H*", "face": "θ-CuAl₂(001)", "about": "Part of a network of reactions for the thermal atomic layer deposition of CuAl2 on itself. The slab was cut from the crystal at rev-vdW-DF2's lattice (a = 6.044, c = 4.870 Å), and is 7.1 Å thick, with its lowest 55% of atoms held and Al outermost. In rev-vdW-DF2 it had the lowest surface energy of 29 endings of 9 low-index faces that aren't polar, each in its smallest cell, at chemical potentials midway between those of the film's equilibria with its two neighbouring solids. In rev-vdW-DF2's tests of this slab with Cl, CO and an adatom, a finer k-mesh than the energies' moved an energy of adsorption by up to 0.07 eV (5.8%), a wider cell (where the site was the same) by 0.02 eV (1.8%), and more held layers by 0.10 eV (8.0%), where the percentages are of those energies' mean size. The film is taken to be this form of the crystal, though it may grow in another, or be amorphous.", "method": "Plane-wave PAW DFT in our DFT code. rev-vdW-DF2 made the structures and vibrations, from starts that learned potentials proposed, and r²SCAN+rVV10, optB88-vdW and RPBE are single points on those structures. optB88-vdW is close kin to rev-vdW-DF2, so their agreement shows little, and RPBE has no dispersion, so it binds large fragments too weakly. A star marks what is adsorbed. Each fragment is alone in its cell on a clean face, where a film that grows is crowded and rough. Energies are electronic, with no zero-point energy unless they say so. The slab is Al64Cu24, with its lowest 48 atoms held, in a cell of 1.46 nm² by 25 Å, with a dipole correction. Its k-mesh is 3×3 for structures and 3×3 for energies, which are extrapolated from a Gaussian smearing of 0.2 eV. Each energy had a search for lower electronic states. rev-vdW-DF2's also tested for a magnet, and the other methods have spin only where it found one. Wavenumbers are with the slab held still, so by the reduced mass the stretch of a bond to one of its atoms is too low, by up to about half where that atom is much the lighter. Reactants and products are each at their lowest found, and apart, from runs that aren't among those timed here. Atoms count as bonded within 1.22 times the sum of their covalent radii plus 0.1 Å, and hollows of different stacking aren't told apart.", "search": "The learned potential PET-MAD began 18 scans and 40 guesses with the bonds half made, and refined the lowest, which it also tried at 24 other places. Another learned potential climbed from 32 copies of the lowest tops. DFT tried 4 of the lowest paths, and a lower one may exist. Moves between sites and conformers are taken to be faster than the step. One calculator jumped between all these structures, which is the likely cause of any warning on its trajectory's energy.", "known_errors": ["Against 15 barriers of small molecules on Ru, Rh, Ir and NiAl, derived from measurements (three are those of functionals that match molecular beams, one of them RPBE), the mean absolute error was 0.41 eV (46% of the mean size) in rev-vdW-DF2, 0.50 (55%) in r²SCAN+rVV10, 0.35 (39%) in optB88-vdW and 0.16 (18%) in RPBE. On average rev-vdW-DF2 put the 7 from the gas 0.56 eV (77%) too low, the 5 splittings on the surface 0.29 eV (31%) too low and the 3 recombinations 0.28 eV (22%) too high. In rev-vdW-DF2, 29 differences between them of over 0.2 eV (0.87 on average) were 58% off, and 86% had the right sign. So rev-vdW-DF2 missed our pass mark (0.2 eV and 25%, with differences under 50% off and 85% right in sign). RPBE met it. Trends between faces are barely tested. No measured case had a halogen, a precursor or a large ligand, or was on Mo or a silicide.", "A random 162 steps were searched again on PET-MAD alone, about three times as hard and from another seed. In rev-vdW-DF2 its top was over 0.1 eV lower (about 14% of a typical barrier) in 24, and that much higher in 11. Only 10 of the lower ones were converged saddles that lead to the products, and those were at most 0.5 eV lower.", "As a test of the program alone, VASP made r²SCAN+rVV10 single points on the same structures for 1099 steps of smaller fragments without spin. Its barriers differed from our DFT code's by a mean 0.004 eV (0.6% of their mean size), and by at most 0.03."], "outcome": "The top is a saddle that was converged on DFT's forces, with a negative curvature along its mode. DFT relaxations from its two sides gave the structures before and after it. Those could stop at 0.05 eV/Å, so either may be a shelf and no true minimum.", "top_above_the_reactants_eV": {"rev-vdW-DF2": 1.33, "r²SCAN+rVV10": 1.5, "optB88-vdW": 1.32, "RPBE": 1.36, "range": "0.18 eV, 13% of their mean size (0.18 eV without RPBE)"}, "reaction_energy_eV": {"rev-vdW-DF2": 0.59, "r²SCAN+rVV10": 0.81, "optB88-vdW": 0.43, "RPBE": 0.46, "range": "0.38 eV, 66% of their mean size (0.38 eV without RPBE)", "signs": "agree"}, "rates": {"about": "By transition-state theory, at kT/h over the highest in free energy of the top and the two sides, with no tunnelling, diffusion or count of equivalent paths. Where two fragments meet, a constant is per site, and is to be multiplied by both coverages. The adsorbate's atoms vibrate harmonically on a rigid slab, with imaginary modes and those under 50 cm⁻¹ raised to that, which understates the entropy of what is loosely bound.", "°C": [200, 300, 400], "forward": {"rev-vdW-DF2_zero_point_change_to_the_top_eV": -0.2, "rev-vdW-DF2_prefactor_over_the_top_at_300_°C_per_s": "1.1e+13", "log10_rate_constant_per_s": {"rev-vdW-DF2": [0.9, 3.1, 4.7], "r²SCAN+rVV10": [-0.9, 1.6, 3.4], "optB88-vdW": [1.1, 3.2, 4.8], "RPBE": [0.6, 2.8, 4.4], "range": [2.0, 1.6, 1.4], "range_without_RPBE": [2.0, 1.6, 1.4]}}, "backward": {"rev-vdW-DF2_zero_point_change_to_the_top_eV": -0.06, "rev-vdW-DF2_prefactor_over_the_top_at_300_°C_per_s": "6.9e+12", "log10_rate_constant_per_s": {"rev-vdW-DF2": [5.6, 6.9, 7.8], "r²SCAN+rVV10": [6.0, 7.3, 8.1], "optB88-vdW": [4.0, 5.6, 6.7], "RPBE": [3.9, 5.5, 6.6], "range": [2.1, 1.8, 1.5], "range_without_RPBE": [2.0, 1.7, 1.4]}}}, "in_rev-vdW-DF2": {"apart": {"CHCHCHC*": "C to 2 Al and 1 Cu; C to 1 Al (×2); C to 2 Al", "CCHCHC*": "C to 3 Al (×2)", "H*": "H to 1 Al"}, "along_the_path": {"before": {"eV_against_the_top_on_the_structures_mesh": -1.33, "parting_C6–H7_Å": 1.1, "bonded": "C to 2 Al and 1 Cu; C to 1 Al (×2); C to 2 Al"}, "top": {"eV_against_the_top_on_the_structures_mesh": 0.0, "parting_C6–H7_Å": 1.66, "bonded": "C to 2 Al and 1 Cu; C to 1 Al (×2); C to 3 Al; H to 1 Al"}, "after": {"eV_against_the_top_on_the_structures_mesh": -0.58, "parting_C6–H7_Å": 3.06, "bonded": "C to 2 Al and 1 Cu; C to 1 Al (×2); C to 3 Al; H to 1 Al"}}, "at_the_top": {"bonds_to_the_slab_Å": {"C1–Cu(s)": [2.03], "C1–Al(s)": [2.05, 2.05], "C2–Al(s)": [2.49], "C4–Al(s)": [2.27], "C6–Al(s)": [1.97, 1.97, 2.46], "H7–Al(s)": [1.87]}, "own_bonds_Å": {"C1–C2": 1.43, "C2–H3": 1.1, "C2–C4": 1.44, "C4–H5": 1.1, "C4–C6": 1.45}, "bader_charge_e": -3.65, "bader_charges_e": {"C1": -1.45, "C2": -0.1, "H3": 0.03, "C4": -0.29, "H5": 0.03, "C6": -1.43, "H7": -0.42}, "work_function_eV": {"clean": 4.06, "with_it": 3.98}, "d_band_centre_of_the_bonded_atoms_when_clean_eV": -3.8, "largest_move_of_a_slab_atom_Å": 0.47, "wavenumbers_cm-1": "1090i 180 228 286 329 348 404 436 542 596 768 773 871 966 991 1143 1196 1292 1357 2977 2994", "structure_Å": "C1 0.00 0.00 0.89; C2 0.49 -0.75 2.01; H3 0.76 -0.18 2.91; C4 0.82 -2.14 2.08; H5 1.38 -2.43 2.98; C6 0.39 -3.17 1.15; H7 -0.88 -4.19 1.46; Cu(s) 0.11 -0.50 -1.07; Al(s) 0.96 1.67 0.18; Al(s) -1.86 0.60 0.27; Al(s) 2.05 -1.59 0.25; Al(s) 1.30 -4.63 0.21; Al(s) -0.90 -2.56 -0.20; Al(s) -1.88 -5.30 0.34"}}, "run_times": ["a search for a fragment's poses with the learned potential PET-MAD (95 atoms): 543 s on 16 vCPUs (AMD EPYC).", "a search for a step's saddles with the learned potential PET-MAD (95 atoms): 804 s on 16 vCPUs (Intel Xeon).", "rev-vdW-DF2 search for a saddle and its ends in our DFT code, with the learned potential PET-MAD choosing the steps, 2 runs (95 atoms): 980 to 2,431 s each on 16 vCPUs (AMD EPYC, Intel Xeon).", "rev-vdW-DF2 relaxation of a slab in our DFT code (88 atoms): 45 s on 16 vCPUs (AMD EPYC).", "rev-vdW-DF2 single point on a slab in our DFT code, with a search for lower electronic states, 3 runs (88 to 95 atoms): 29 to 263 s each on 16 vCPUs (AMD EPYC).", "r²SCAN+rVV10 single point on a slab in our DFT code, with a search for lower electronic states, 2 runs (88 to 95 atoms): 112 to 151 s each on 16 vCPUs (AMD EPYC).", "optB88-vdW single point on a slab in our DFT code, with a search for lower electronic states, 2 runs (88 to 95 atoms): 32 to 38 s each on 16 vCPUs (AMD EPYC).", "RPBE single point on a slab in our DFT code, with a search for lower electronic states, 2 runs (88 to 95 atoms): 30 to 34 s each on 16 vCPUs (AMD EPYC).", "searches for saddles and their ends with a learned potential, and not DFT (95 atoms): 18 s on one shared H100.", "rev-vdW-DF2 force constants of an adsorbate by finite differences in our DFT code, 2 runs (95 atoms): 1,014 to 2,834 s each on 16 vCPUs (Intel Xeon)."]}